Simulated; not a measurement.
{"material": "amorphous SiO₂/largely crystalline HfO₂ with an oxide layer of 75% Lu and 25% W", "family": "dipole layers between amorphous silica and largely crystalline hafnia", "design": {"dopant": "W", "codopant": "Lu", "share": 75}, "added_cations_1e14_per_cm2": {"Lu": 5.44, "W": 1.81}, "method": "Learned potentials made this structure. NEP89 quenched the two films, and PET-MAD relaxed them, and then, with every mass set to 25 u, melted the middle of the stack at 5000 K, held it at 3200 K for 4.5 ps, cooled it to 1400 K in 9 ps and then to 100 K, and relaxed it. r²SCAN at 500 eV (PAW, Γ point, dipole correction) then relaxed it for up to 12 steps, towards 0.12 eV/Å. Atoms tagged 0 stayed where the potentials put them, and those tagged 2 moved as one body. The undoped stacks' and crystalline oxides' values were calculated beforehand in the DFT code, with the same PAW files. A threshold shift is the vacuum step of a blank, which is the same stack with a layer of HfO₂, less this stack's.", "check_against_measurements": "This method missed its check: for six elements, differences between mean shifts were 0.32 V off, where 0.25 was allowed and predicting no change gives 0.44. That supports a large change's direction, and not its size. The other quantities are unchecked. No measured shift was compared for Lu. No measured shift was compared for W.", "limits": "There is no silicon channel, gate metal or fixed charge, and the layer was put at the interface by hand. The potentials have no explicit long-range electrostatics. PET-MAD's energies favour large dipoles more than r²SCAN's do, so it probably exaggerates differences between layers. The slab's free faces can set its gap. The melt's height is fixed by an assumed volume for each oxide, which the added thickness mostly repeats.", "note": "This is one small glass. Its step scatters from glass to glass by 0.6 to 1.2 V, depending on the layer, so only the mean of many is a prediction. A state's shares are as the DFT code divides it among the atoms, and another division would give other shares.", "zero_of_the_shifts": "The blank only adds HfO₂ to HfO₂, which should shift nothing, yet its vacuum step lies 0.26 ± 0.05 V from that of the stack with no layer, for an unknown cause. So the zero of these shifts is unsure by about that much, and those from the blank were mostly more negative than the measured ones. This layer's mean shift is negative from the blank and positive from the stack with no layer, so the calculation doesn't show which way it moves a threshold.", "threshold_shift_of_all_cells_V": {"mean": -0.104, "standard_error": 0.07, "cells": 127, "mean_from_the_stack_with_no_layer": 0.164}, "r2SCAN": {"vacuum_step_hafnia_less_silica_eV": -1.011, "slab_gap_eV": 3.85, "highest_filled_state_shares": {"O": 0.92, "Si": 0.0, "Hf": 0.03, "W": 0.0, "Lu": 0.04}, "lowest_empty_state_shares": {"O": 0.4, "Si": 0.0, "Hf": 0.03, "W": 0.55, "Lu": 0.02}, "threshold_shift_V": -0.691, "largest_force_left_eV_per_angstrom": 0.109, "dopants": {"Lu": {"effective_coordination_number": 5.55, "oxygen_bond_angstrom": 2.216, "share_of_its_oxygens_on_Si": 0.41, "share_of_its_oxygens_on_Hf": 0.52}, "W": {"effective_coordination_number": 4.28, "oxygen_bond_angstrom": 1.807, "share_of_its_oxygens_on_Si": 0.11, "share_of_its_oxygens_on_Hf": 0.44}}, "Si_O_Si_bridges": 43, "oxygens_on_one_Si": 10, "O_O_bonds": 0}, "structure_from_the_learned_potentials": {"cell_angstrom": [10.5, 10.5, 29.0], "elements": "O O O O O Si Si Si Si O Si Si O O O O O O O O Si Si O O Si Si O O O O Si O O Si Si O O Si O O Si Si Si Si O Si O O O O O O Si Si O O O Si O O O O O Si O O O O O Si O O Hf O Hf Hf Hf Hf O O O O O O O O O O O Hf O O O O O O O O O O O O O O Hf Hf Hf O O O O O Hf Hf Hf O O O O O Hf Hf Hf Hf Hf Hf O Hf O Hf Hf O O O O O Hf Hf O O Hf O O O O O O W Lu O W O O O O Lu Lu Lu O Lu O Lu O O O O O", "tags": "01101001111001001110010101100011110000111111101110000111000000000011100122111121112121122122212112121221121221212121121212212222112211112122211211111111111111111111111", "positions_angstrom": [[1.5, 6.109, 8.378], [0.033, 2.253, 11.128], [0.649, 10.094, 11.058], [9.453, 1.032, 5.051], [9.125, 6.863, 14.863], [4.208, 8.184, 6.056], [9.647, 2.476, 5.846], [10.207, 8.037, 15.332], [10.096, 8.851, 10.965], [3.959, 9.35, 10.512], [8.058, 4.697, 9.274], [3.072, 6.487, 8.245], [7.533, 4.379, 7.748], [8.886, 3.882, 12.347], [8.498, 3.562, 5.433], [2.8, 2.696, 7.37], [1.935, 1.367, 9.528], [1.107, 5.861, 13.066], [5.271, 7.195, 11.572], [9.347, 2.106, 7.409], [7.524, 4.675, 6.161], [8.955, 2.698, 11.32], [7.769, 8.031, 7.49], [4.27, 4.585, 14.321], [6.704, 9.218, 7.52], [0.012, 6.66, 8.68], [8.533, 9.316, 10.986], [3.265, 4.152, 5.286], [8.193, 6.123, 5.777], [9.105, 8.671, 5.25], [1.369, 7.411, 12.966], [5.692, 2.352, 13.705], [9.608, 0.656, 9.441], [7.468, 10.407, 11.58], [9.963, 10.041, 5.563], [0.976, 9.902, 5.043], [5.645, 8.907, 6.335], [2.952, 1.328, 8.235], [6.198, 0.293, 10.632], [1.342, 10.39, 16.641], [6.482, 6.083, 11.719], [3.866, 7.776, 11.007], [0.516, 0.997, 10.241], [5.745, 3.942, 13.863], [9.499, 5.493, 9.178], [2.338, 2.895, 5.814], [7.034, 9.902, 13.058], [3.5, 6.791, 9.778], [7.087, 5.611, 10.237], [3.351, 7.867, 7.41], [0.69, 3.065, 5.682], [9.98, 10.101, 7.185], [4.397, 5.188, 5.924], [5.058, 10.178, 9.652], [5.854, 9.033, 8.858], [7.576, 6.791, 12.686], [5.934, 4.643, 5.721], [2.359, 10.478, 5.658], [3.961, 5.355, 7.493], [3.424, 9.337, 5.236], [2.252, 0.192, 7.291], [2.692, 1.472, 5.064], [4.458, 0.77, 8.499], [8.807, 7.499, 6.383], [10.143, 7.243, 7.246], [4.354, 6.725, 5.31], [10.451, 7.906, 9.708], [8.292, 3.223, 9.921], [8.154, 1.366, 11.896], [9.003, 0.622, 7.966], [7.481, 0.161, 7.537], [10.423, 7.912, 12.254], [3.987, 5.066, 23.528], [5.137, 3.315, 23.953], [8.04, 8.502, 19.847], [2.828, 1.375, 16.455], [0.293, 6.873, 18.693], [0.539, 10.337, 18.477], [10.387, 3.325, 23.957], [1.576, 10.418, 20.229], [1.617, 6.828, 20.33], [1.566, 3.307, 20.349], [2.695, 3.323, 23.903], [9.697, 8.87, 18.774], [5.458, 5.067, 22.139], [1.463, 5.095, 18.485], [7.262, 10.334, 20.354], [5.457, 8.568, 22.136], [10.384, 10.324, 23.952], [5.567, 10.23, 17.465], [7.942, 10.322, 23.902], [7.984, 8.572, 21.945], [5.458, 1.57, 22.134], [4.317, 8.48, 17.851], [2.692, 10.32, 23.899], [1.756, 1.82, 18.261], [4.183, 5.284, 17.687], [2.736, 1.575, 21.944], [9.279, 1.732, 14.496], [2.735, 8.574, 21.94], [6.761, 3.345, 20.222], [5.134, 10.319, 23.949], [5.132, 6.817, 23.951], [9.469, 5.17, 18.08], [5.673, 6.898, 18.176], [1.323, 10.325, 22.426], [3.1, 1.48, 19.856], [7.986, 5.071, 21.947], [10.383, 6.821, 23.953], [4.189, 6.742, 19.803], [7.94, 6.825, 23.902], [6.756, 8.703, 18.322], [6.576, 3.319, 22.427], [7.938, 1.666, 19.79], [1.326, 3.325, 22.428], [4.161, 10.243, 20.078], [6.779, 6.807, 20.11], [7.987, 1.574, 21.946], [6.774, 1.46, 18.126], [7.944, 3.322, 23.904], [2.961, 5.087, 19.827], [3.985, 8.568, 23.525], [9.235, 8.572, 23.53], [8.093, 5.077, 19.76], [6.572, 6.818, 22.428], [9.238, 5.071, 23.531], [2.691, 6.824, 23.895], [3.99, 1.568, 23.528], [1.792, 8.495, 18.438], [0.276, 3.375, 18.763], [6.574, 10.32, 22.427], [0.207, 8.574, 22.14], [6.587, 10.178, 15.77], [9.259, 3.429, 20.024], [0.358, 7.482, 16.699], [1.151, 8.191, 14.431], [9.239, 1.574, 23.531], [3.199, 8.531, 19.871], [0.208, 1.577, 22.14], [2.736, 5.069, 21.942], [1.321, 6.823, 22.424], [9.71, 1.229, 18.966], [4.039, 3.35, 19.75], [0.206, 5.073, 22.138], [1.745, 4.469, 15.844], [2.713, 7.838, 12.173], [4.025, 3.108, 16.409], [3.416, 4.933, 15.912], [7.203, 1.123, 14.33], [3.919, 10.299, 15.996], [10.476, 2.824, 15.179], [9.296, 6.756, 20.054], [6.846, 4.235, 15.031], [3.375, 6.722, 15.66], [1.611, 2.089, 14.868], [2.59, 8.584, 16.383], [9.491, 5.704, 13.022], [8.083, 5.385, 16.248], [4.221, 1.242, 18.069], [7.37, 8.336, 14.671], [5.96, 4.73, 12.447], [5.424, 3.225, 18.156], [10.108, 2.718, 16.893], [6.818, 5.032, 18.113], [6.635, 6.994, 16.284], [9.218, 9.281, 15.236], [9.773, 4.428, 14.806]]}, "structure_after_r2SCAN": {"cell_angstrom": [10.5, 10.5, 29.0], "elements": "O O O O O Si Si Si Si O Si Si O O O O O O O O Si Si O O Si Si O O O O Si O O Si Si O O Si O O Si Si Si Si O Si O O O O O O Si Si O O O Si O O O O O Si O O O O O Si O O Hf O Hf Hf Hf Hf O O O O O O O O O O O Hf O O O O O O O O O O O O O O Hf Hf Hf O O O O O Hf Hf Hf O O O O O Hf Hf Hf Hf Hf Hf O Hf O Hf Hf O O O O O Hf Hf O O Hf O O O O O O W Lu O W O O O O Lu Lu Lu O Lu O Lu O O O O O", "tags": "01101001111001001110010101100011110000111111101110000111000000000011100122111121112121122122212112121221121221212121121212212222112211112122211211111111111111111111111", "positions_angstrom": [[1.5, 6.109, 8.378], [0.068, 2.281, 11.114], [0.679, 10.109, 11.027], [9.453, 1.032, 5.051], [9.322, 6.939, 14.832], [4.208, 8.184, 6.056], [9.647, 2.476, 5.846], [10.401, 8.127, 15.274], [10.134, 8.863, 10.96], [4.007, 9.37, 10.502], [8.086, 4.705, 9.261], [3.072, 6.487, 8.245], [7.533, 4.379, 7.748], [8.93, 3.918, 12.337], [8.498, 3.562, 5.433], [2.8, 2.696, 7.37], [1.943, 1.384, 9.518], [1.22, 5.884, 12.984], [5.367, 7.232, 11.514], [9.347, 2.106, 7.409], [7.524, 4.675, 6.161], [8.999, 2.738, 11.309], [7.769, 8.031, 7.49], [4.476, 4.697, 14.297], [6.704, 9.218, 7.52], [0.02, 6.66, 8.676], [8.577, 9.341, 10.976], [3.265, 4.152, 5.286], [8.193, 6.123, 5.777], [9.105, 8.671, 5.25], [1.485, 7.434, 12.918], [5.888, 2.436, 13.713], [9.617, 0.678, 9.435], [7.516, 10.44, 11.561], [9.963, 10.041, 5.563], [0.976, 9.902, 5.043], [5.645, 8.907, 6.335], [2.952, 1.328, 8.235], [6.257, 0.321, 10.597], [1.583, 10.542, 16.584], [6.587, 6.143, 11.688], [3.95, 7.792, 10.969], [0.53, 1.017, 10.23], [5.936, 4.028, 13.853], [9.537, 5.467, 9.155], [2.338, 2.895, 5.814], [7.098, 9.96, 13.041], [3.539, 6.799, 9.762], [7.15, 5.666, 10.198], [3.351, 7.867, 7.41], [0.69, 3.065, 5.682], [9.98, 10.101, 7.185], [4.397, 5.188, 5.924], [5.092, 10.206, 9.646], [5.868, 9.039, 8.86], [7.686, 6.862, 12.642], [5.934, 4.643, 5.721], [2.359, 10.478, 5.658], [3.961, 5.355, 7.493], [3.424, 9.337, 5.236], [2.252, 0.192, 7.291], [2.692, 1.472, 5.064], [4.458, 0.77, 8.499], [8.807, 7.499, 6.383], [10.143, 7.243, 7.246], [4.354, 6.725, 5.31], [10.443, 7.901, 9.704], [8.31, 3.237, 9.917], [8.217, 1.395, 11.887], [9.003, 0.622, 7.966], [7.481, 0.161, 7.537], [10.514, 7.94, 12.243], [4.29, 5.218, 23.473], [5.44, 3.467, 23.898], [8.305, 8.652, 19.794], [3.089, 1.515, 16.4], [0.547, 7.02, 18.647], [0.812, 10.486, 18.431], [10.69, 3.477, 23.902], [1.868, 10.562, 20.175], [1.894, 6.983, 20.272], [1.845, 3.455, 20.293], [2.998, 3.474, 23.849], [9.97, 9.026, 18.762], [5.76, 5.218, 22.084], [1.727, 5.24, 18.44], [7.536, 10.484, 20.296], [5.759, 8.72, 22.081], [10.686, 10.476, 23.897], [5.816, 10.354, 17.42], [8.245, 10.474, 23.847], [8.287, 8.724, 21.89], [5.761, 1.721, 22.079], [4.569, 8.597, 17.781], [2.995, 10.471, 23.844], [2.032, 1.962, 18.213], [4.423, 5.437, 17.638], [3.039, 1.726, 21.889], [9.542, 1.806, 14.459], [3.037, 8.725, 21.885], [7.044, 3.486, 20.168], [5.437, 10.47, 23.894], [5.435, 6.968, 23.896], [9.725, 5.325, 18.029], [5.931, 7.034, 18.135], [1.625, 10.476, 22.371], [3.382, 1.623, 19.802], [8.288, 5.222, 21.892], [10.686, 6.973, 23.898], [4.461, 6.887, 19.772], [8.243, 6.977, 23.847], [7.009, 8.838, 18.28], [6.879, 3.47, 22.372], [8.21, 1.81, 19.726], [1.629, 3.477, 22.373], [4.447, 10.376, 20.008], [7.057, 6.948, 20.058], [8.29, 1.726, 21.891], [7.053, 1.603, 18.057], [8.247, 3.474, 23.849], [3.233, 5.236, 19.769], [4.288, 8.719, 23.47], [9.538, 8.723, 23.475], [8.368, 5.218, 19.709], [6.875, 6.97, 22.373], [9.541, 5.223, 23.476], [2.994, 6.975, 23.84], [4.293, 1.72, 23.473], [2.05, 8.638, 18.378], [0.555, 3.513, 18.71], [6.876, 10.472, 22.372], [0.509, 8.725, 22.085], [6.835, 10.26, 15.737], [9.541, 3.576, 19.966], [0.57, 7.649, 16.656], [1.328, 8.236, 14.365], [9.542, 1.726, 23.476], [3.465, 8.675, 19.812], [0.511, 1.729, 22.086], [3.039, 5.22, 21.887], [1.624, 6.974, 22.369], [9.988, 1.373, 18.934], [4.31, 3.496, 19.692], [0.509, 5.224, 22.083], [1.952, 4.6, 15.81], [2.82, 7.858, 12.136], [4.247, 3.259, 16.387], [3.622, 5.07, 15.882], [7.435, 1.211, 14.282], [4.17, 10.434, 15.951], [10.728, 2.915, 15.135], [9.569, 6.9, 20.011], [7.061, 4.343, 14.989], [3.578, 6.851, 15.589], [1.872, 2.221, 14.809], [2.821, 8.72, 16.322], [9.603, 5.743, 12.985], [8.316, 5.473, 16.221], [4.487, 1.375, 18.012], [7.551, 8.412, 14.62], [6.106, 4.781, 12.414], [5.689, 3.36, 18.094], [10.364, 2.833, 16.852], [7.073, 5.156, 18.071], [6.877, 7.093, 16.252], [9.415, 9.369, 15.124], [9.99, 4.505, 14.755]]}, "run_times": ["melt and quench of 2 cells with the learned potential PET-MAD, 64 runs (167 atoms): 3,317 to 6,830 s each on 4 vCPUs (AMD EPYC).", "r²SCAN relaxation, 128 runs (167 atoms): 148 to 882 s each on 16 vCPUs (AMD EPYC, Intel Xeon).", "HSE06 single point, 4 runs (167 atoms): 535 to 853 s each on 16 vCPUs (AMD EPYC, Intel Xeon)."]}